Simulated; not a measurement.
{"formula": "ZrTi2Fe", "space_group": "P4/mmm", "property": "magnetic ground state among collinear orders", "method": {"name": "r²SCAN", "program": "dft", "known_error": "On metals of V to Ni other than oxides and halides in our tests, it told rightly whether a magnet has a net moment or is an antiferromagnet in 82 of 96, made strong magnets' net moments 14% too large on average, and gave moments to 13 of 22 that have no magnetic order. Its competing phases and elements may have used any of our builds. Put on one zero, their energies agreed within 0.13 meV per atom in nine of ten, but about one magnetic run in fifty ended in another state."}, "notes": ["The moments are spins alone, and a site's is that within a sphere whose radius is about 0.4 of its atom's shortest bond.", "The polarisation is averaged over about 0.1 eV.", "Moments that are too large can reverse the polarisation's sign, as they do in iron.", "r²SCAN puts the magnetic metals Cr, Fe and Co too low in energy beside many of their compounds, so one that has been made can seem unstable, most of all where that element is among its competing phases.", "In our tests r²SCAN made most magnetic metals' net moments too large, a few by over half. A weak moment can be several times too large, and even a large one may not be real."], "caution": "Some of these results are doubtful; see the notes after them.", "structure": {"cell": {"a": 3.062, "c": 7.152}, "sites": [["Zr", "1a", 0, 0, 0], ["Ti", "2h", 0.5, 0.5, 0.3016], ["Fe", "1b", 0, 0, 0.5]], "relaxed_in": "r²SCAN", "starting_structure": "a calculated one from the Alexandria database"}, "values": {"magnetic_order": "ferrimagnetic", "kind_of_order_is_decided_in_this_method": true, "net_moment_μB_per_formula_unit": 0.07, "magnetisation_T": 0.012, "site_moments_μB": {"Zr": 0.04, "Ti": -0.55, "Fe": 1.64}, "spin_polarisation_at_fermi_level_percent": 2, "list_of_orders": [{"order": "parallel spins on Fe with Ti opposed", "energy_meV_per_magnetic_atom": 0}, {"order": "spins opposed in none of the Fe–Fe pairs at 3.06 Å, none at 4.33 Å and half at 7.15 Å", "energy_meV_per_magnetic_atom": 13.4}, {"order": "spins opposed in none of the Fe–Fe pairs at 3.06 Å, none at 4.33 Å and all at 7.15 Å", "energy_meV_per_magnetic_atom": 27}, {"order": "spins opposed in half of the Fe–Fe pairs at 3.06 Å, all at 4.33 Å and none at 7.15 Å (1.1 μB on Fe)", "energy_meV_per_magnetic_atom": 85}, {"order": "spins opposed in all of the Fe–Fe pairs at 3.06 Å, none at 4.33 Å and none at 7.15 Å (0.8 μB on Fe)", "energy_meV_per_magnetic_atom": 124}]}, "ground_state": {"method": "r²SCAN", "program": "dft", "energy_above_hull_meV_per_atom": 75}, "notes_on_the_results": {"notes": ["By their coarse meshes of k-points, the list's energies can be several meV off.", "This is the lowest state found from 14 collinear starts. The list's distances and energies, per Fe, are from rougher runs with fewer k-points, on the structure relaxed from parallel spins. With the full k-points, and relaxed only where that promised a gain, the best other state of short period whose large spins aren't parallel (spins opposed in none of the pairs at 3.06 Å, none at 4.33 Å and all at 7.15 Å) lies 25 meV per Fe higher. An order that turns over less often, as with two layers up and two down, or unevenly, as with one spin in four, lies closer to parallel spins, at +11.7 meV per Fe with the full k-points, but isn't counted as the best other state. The list leaves out further states, from +94 up."]}}